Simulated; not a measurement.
{"formula": "TbHoZn2As2O2", "space_group": "P4mm", "property": "Bader charges", "method": {"name": "r²SCAN, with Bader's analysis of the density", "program": "our DFT code", "known_error": "In our tests on ten compounds of lanthanides with 4f in the core, our DFT code's charge on the lanthanide was 0.03 to 0.08 e higher than VASP's, and no other element's differed by more."}, "notes": ["A Bader charge is not an oxidation state: in a salt it's usually smaller, and in an alloy it also counts how the atoms share the space.", "Our own script averages the atoms' charges, and gives any maximum of the density on a bond between two like atoms of a non-metal or metalloid to those atoms.", "The remaining notes are on the crystal's structure and ground state.", "Tb and Ho are calculated as trivalent, with their 4f electrons held in the core, so those moments and levels are left out. Their PAW files are pslibrary's, regenerated with an added f projector that was set by agreement with VASP.", "Tb's filled 4f level can really lie above the anions' bands, and narrow the gap greatly.", "The gap in r²SCAN is typically 20 to 30% too narrow, by our tests."], "structure": {"cell": {"a": 3.929, "c": 8.862}, "sites": [["Tb", "1a", 0, 0, 0], ["Ho", "1b", 0.5, 0.5, 0.2448], ["Zn", "2c", 0.5, 0, 0.6235], ["As", "1a", 0, 0, 0.4429], ["As", "1b", 0.5, 0.5, 0.8049], ["O", "2c", 0.5, 0, 0.1257]], "relaxed_in": "r²SCAN", "starting_structure": "a calculated one from the Open Quantum Materials Database"}, "values": {"mean_charges_e": {"Tb": 2.09, "Ho": 2.1, "Zn": 0.51, "As": -1.21, "O": -1.4}, "mean_basin_volumes_Å3": {"Tb": 15.2, "Ho": 14.6, "Zn": 13.6, "As": 27.5, "O": 12.4}}, "ground_state": {"method": "r²SCAN", "program": "our DFT code", "energy_above_hull_meV_per_atom": 0, "magnetic_order_without_4f_moments": "none"}, "run_times": {"this_property": ["Our DFT code, r²SCAN single point with Bader charges (8 atoms, 294 k-points): 11 s on 4 vCPUs (AMD EPYC)."]}}